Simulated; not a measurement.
{"formula": "Hf2ON2", "space_group": "P1", "property": "Bader charges", "method": {"name": "r²SCAN, with Bader's analysis of the density", "program": "our DFT code", "known_error": "In our tests on over 100 crystals, our DFT code's and VASP's mean charges of an element differed by 0.01 e in the median, and by about 0.3 e at most, in perchlorates, where our DFT code's match a calculation with all the electrons."}, "notes": ["Sites are numbered by element in the order of the structure's list, and are given only where an element's atoms differ by 0.05 e or more.", "A Bader charge is not an oxidation state: in a salt it's usually smaller, and in an alloy it also counts how the atoms share the space.", "Our own script averages the atoms' charges, and gives any maximum of the density on a bond between two like atoms of a non-metal or metalloid to those atoms.", "The values leave out spin–orbit coupling.", "The remaining notes are on the crystal's structure and ground state.", "The gap in r²SCAN is typically 20 to 30% too narrow, by our tests."], "values": {"mean_charges_e": {"Hf": 2.51, "O": -1.42, "N": -1.8}, "charges_of_unlike_sites_e": {"Hf1": 2.51, "Hf2": 2.49, "Hf3": 2.5, "Hf4": 2.51, "Hf5": 2.51, "Hf6": 2.46, "Hf7": 2.49, "Hf8": 2.57, "Hf9": 2.52, "Hf10": 2.52, "Hf11": 2.49, "Hf12": 2.54, "Hf13": 2.53, "Hf14": 2.54, "Hf15": 2.52, "Hf16": 2.48}, "mean_basin_volumes_Å3": {"Hf": 10.7, "O": 13.1, "N": 14.5}}, "structure": {"cell": {"a": 8.684, "b": 8.697, "c": 8.715, "alpha": 109.47, "beta": 109.41, "gamma": 109.33}, "sites": [["Hf", "1a", 0, 0, 0], ["Hf", "1a", 0, 0.4886, 0.4977], ["Hf", "1a", 0.0416, 0.7482, 0.2729], ["Hf", "1a", 0.2101, 0.4549, 0.2372], ["Hf", "1a", 0.2378, 0.7639, 0.0168], ["Hf", "1a", 0.2464, 0.2767, 0.5192], ["Hf", "1a", 0.2746, 0.0185, 0.7234], ["Hf", "1a", 0.4671, 0.2469, 0.2112], ["Hf", "1a", 0.4857, 0.4872, 0.9688], ["Hf", "1a", 0.4917, 0.9795, 0.4898], ["Hf", "1a", 0.5259, 0.7382, 0.7748], ["Hf", "1a", 0.7128, 0.955, 0.2414], ["Hf", "1a", 0.7489, 0.1961, 0.9528], ["Hf", "1a", 0.7543, 0.7077, 0.4564], ["Hf", "1a", 0.7824, 0.5264, 0.7389], ["Hf", "1a", 0.965, 0.2356, 0.699], ["O", "1a", 0.2325, 0.9787, 0.9442], ["O", "1a", 0.4636, 0.5006, 0.2222], ["O", "1a", 0.5094, 0.0379, 0.2582], ["O", "1a", 0.5483, 0.2687, 0.0082], ["O", "1a", 0.7207, 0.2625, 0.7227], ["O", "1a", 0.7625, 0.765, 0.7149], ["O", "1a", 0.7655, 0.7225, 0.2139], ["O", "1a", 0.9462, 0.4549, 0.2119], ["N", "1a", 0.0031, 0.2292, 0.9536], ["N", "1a", 0.0282, 0.765, 0.5332], ["N", "1a", 0.0411, 0.5217, 0.7608], ["N", "1a", 0.2264, 0.2511, 0.7637], ["N", "1a", 0.2422, 0.2182, 0.2574], ["N", "1a", 0.2584, 0.023, 0.4715], ["N", "1a", 0.2686, 0.5393, 0.5186], ["N", "1a", 0.2712, 0.7156, 0.2478], ["N", "1a", 0.4523, 0.7173, 0.9789], ["N", "1a", 0.4898, 0.952, 0.7183], ["N", "1a", 0.5345, 0.4809, 0.7518], ["N", "1a", 0.719, 0.4439, 0.4538], ["N", "1a", 0.7319, 0.9516, 0.4963], ["N", "1a", 0.7718, 0.001, 0.0339], ["N", "1a", 0.9604, 0.216, 0.4377], ["N", "1a", 0.9822, 0.7543, 0.0218]], "relaxed_in": "r²SCAN", "starting_structure": "a calculated one from the Materials Project"}, "ground_state": {"method": "r²SCAN", "program": "our DFT code", "energy_above_hull_meV_per_atom": 2, "magnetic_order": "none"}, "run_times": {"this_property": ["Our DFT code, r²SCAN single point with Bader charges (40 atoms, 96 k-points): 2.6 min on 16 vCPUs (Intel Xeon)."]}}